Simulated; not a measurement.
{"material": "amorphous Co₆₃Ni₂₃Hf₁₄", "nominal_atomic_percent": {"Co": 63.0, "Hf": 14.0, "Ni": 23.0}, "how_its_cells_were_made": "The learned potential PET-OMat-S 1.0 cooled 4 melts of about 100 atoms (starting temperature 1800 to 2000 K) at 14 to 46 K/ps, with its pressure corrected to DFT's, to 45% of their starting temperature, and then to 300 K in a few ps. VASP, in r²SCAN at one k-point, with collinear spin from a ferromagnetic start, then relaxed each glass's atoms and volume at 0 K. So fast a quench leaves more disorder than a real glass has, and the composition may really crystallise or unmix.", "cell": "Number 4 of 4. One cell's values scatter about the glass's.", "atoms_in_the_cell": {"Co": 64, "Hf": 14, "Ni": 23}, "structure": {"method": "A learned potential's quench, relaxed in r²SCAN by VASP.", "cubic_cell_side_angstrom": 10.711, "positions_angstrom": {"Co": [[3.96, 8.88, 2.65], [7.24, 2.84, 5.95], [8.28, 3.28, 8.02], [5.05, 7.58, 6.75], [6.12, 2.71, 3.73], [1.13, 2.05, 4.58], [6.73, 4.76, 4.56], [1.85, 3.98, 3.19], [0.93, 1.12, 9.06], [3.76, 7.28, 4.28], [5.76, 8.6, 8.94], [8.81, 8.76, 1.0], [6.06, 0.17, 8.7], [2.91, 1.83, 10.54], [4.17, 9.83, 7.51], [2.13, 2.04, 2.04], [10.56, 6.55, 5.04], [0.49, 2.48, 0.21], [9.67, 7.65, 3.2], [3.99, 9.42, 5.27], [8.91, 5.41, 8.59], [10.7, 8.92, 5.08], [9.68, 2.52, 6.22], [10.12, 0.36, 4.59], [0.19, 9.21, 10.09], [7.47, 7.1, 2.67], [3.61, 2.28, 3.74], [4.86, 5.25, 0.66], [9.94, 0.16, 0.51], [6.48, 9.39, 6.43], [4.92, 3.08, 5.76], [8.04, 9.25, 3.94], [1.57, 10.59, 6.49], [5.17, 6.25, 8.77], [0.52, 5.82, 2.84], [0.16, 4.18, 4.81], [4.61, 2.78, 1.61], [2.08, 9.89, 8.81], [2.11, 5.77, 4.82], [6.06, 2.6, 8.06], [2.69, 4.03, 0.87], [8.95, 4.03, 10.45], [10.6, 9.65, 2.51], [6.66, 4.62, 9.42], [3.1, 5.7, 9.85], [3.95, 0.4, 1.69], [7.39, 7.11, 8.0], [1.21, 2.28, 6.92], [9.17, 6.03, 1.38], [5.87, 8.32, 4.15], [4.36, 4.18, 7.84], [4.62, 3.46, 9.99], [1.53, 7.87, 3.43], [2.71, 3.73, 5.83], [6.55, 4.97, 7.04], [4.09, 10.0, 10.04], [7.84, 0.67, 5.13], [6.59, 1.59, 1.81], [8.81, 2.14, 1.06], [7.13, 2.48, 10.16], [5.25, 1.23, 10.55], [7.82, 0.98, 7.43], [2.2, 3.6, 8.98], [8.79, 9.48, 6.28]], "Hf": [[8.47, 9.46, 8.89], [7.1, 4.31, 1.72], [2.37, 8.48, 0.57], [5.48, 0.24, 3.92], [4.31, 4.75, 3.35], [2.09, 8.01, 6.4], [0.6, 5.28, 10.57], [0.55, 5.11, 7.21], [2.1, 10.49, 3.63], [6.13, 9.44, 1.3], [7.18, 6.85, 10.62], [3.59, 1.56, 8.08], [7.76, 7.07, 5.4], [8.83, 2.69, 3.77]], "Ni": [[4.65, 7.56, 0.16], [10.29, 3.85, 1.99], [0.13, 9.06, 7.74], [5.61, 0.89, 6.4], [9.62, 7.26, 9.78], [9.22, 1.46, 9.36], [8.43, 0.24, 2.49], [3.48, 7.91, 8.77], [1.23, 7.2, 8.9], [2.77, 6.31, 1.89], [9.68, 7.21, 7.15], [3.33, 1.1, 5.64], [2.91, 5.9, 7.46], [1.56, 0.14, 0.67], [10.7, 1.35, 2.44], [10.54, 3.31, 8.75], [0.21, 7.57, 1.17], [10.14, 0.53, 7.28], [4.59, 5.53, 5.76], [8.92, 5.31, 3.64], [7.61, 0.22, 0.05], [8.84, 4.82, 6.09], [5.29, 6.88, 2.31]]}}, "density": {"method": "The volume that VASP's r²SCAN gave after the learned potential's quench.", "known_error": "Against 31 measured amorphous metals it was 3% high on average, and its root-mean-square error in a change was 9%.", "g_per_cm3": 10.3}}